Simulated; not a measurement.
{"formula": "Rb3SnCl6", "space_group": "P2_1/c", "property": "magnetic ground state among collinear orders", "method": {"name": "r²SCAN+rVV10", "program": "dft", "known_error": "On insulators without a U in our tests, it told rightly whether a magnet has a net moment or is an antiferromagnet in 124 of 135, missed measured ordered moments by 0.4 μB on average, and gave an order to 9 of 22 that really have none. Its competing phases and elements may have used any of our builds. Put on one zero, their energies agreed within 0.13 meV per atom in nine of ten, but about one magnetic run in fifty ended in another state."}, "notes": ["The moments are spins alone, and a site's is that within a sphere whose radius is about 0.4 of its atom's shortest bond.", "A label such as Cl1 counts that element's sites, in the structure's order.", "The values with spin–orbit coupling rest on a further run, with no atom moved and the spins started along c. All the others leave it out."], "caution": "Some of these results are doubtful; see the notes after them.", "structure": {"cell": {"a": 7.432, "b": 8.155, "c": 12.942, "beta": 123.47}, "sites": [["Rb", "2a", 0, 0, 0], ["Rb", "4e", 0.2153, 0.083, 0.7487], ["Sn", "2d", 0.5, 0, 0.5], ["Cl", "4e", 0.1596, 0.1663, 0.45], ["Cl", "4e", 0.277, 0.725, 0.4328], ["Cl", "4e", 0.3966, 0.047, 0.2744]], "relaxed_in": "r²SCAN+rVV10", "starting_structure": "a calculated one from the Alexandria database"}, "values": {"magnetic_order": "antiferromagnetic", "kind_of_order_is_decided_in_this_method": true, "net_moment_μB_per_formula_unit": 0.0, "site_moments_μB": {"Sn": [0.26, -0.26], "Cl1": [0.09, -0.09], "Cl2": [0.08, -0.08], "Cl3": [0.09, -0.09]}, "with_spin_orbit": {"sizes_of_spin_moments_μB": {"Sn": 0.26}}, "without_it_on_the_same_k_points": {"sizes_of_spin_moments_μB": {"Sn": 0.26}}, "list_of_orders": [{"order": "the ground state's order (spins opposed in none of the Sn–Sn pairs at 7.43 Å and half at 7.65 Å)", "energy_meV_per_magnetic_atom": -2.6}, {"order": "spins opposed in all of the Sn–Sn pairs at 7.43 Å and all at 7.65 Å", "energy_meV_per_magnetic_atom": -2.1}, {"order": "spins opposed in all of the Sn–Sn pairs at 7.43 Å and none at 7.65 Å", "energy_meV_per_magnetic_atom": -2.1}, {"order": "spins opposed in all of the Sn–Sn pairs at 7.43 Å and half at 7.65 Å", "energy_meV_per_magnetic_atom": -0.3}, {"order": "parallel spins", "energy_meV_per_magnetic_atom": 0}]}, "ground_state": {"method": "r²SCAN+rVV10", "program": "dft", "energy_above_hull_meV_per_atom": 88}, "notes_on_the_results": {"notes": ["By their coarse meshes of k-points, the list's energies can be several meV off.", "Spins are parallel out to 7.43 Å, and opposed in half of the Sn–Sn pairs at 7.65 Å and in half at 7.79 Å. The spins form alternating (011) layers, 6.5 Å apart. With its spins parallel, the net moment is 1.00 μB per formula unit, which counts the spin outside the spheres too.", "This is the lowest state found from seven collinear starts. The list's distances and energies, per Sn, are from rougher runs with fewer k-points, on the structure relaxed from parallel spins. With the full k-points, and relaxed only where that promised a gain, this state lies 2.6 meV per Sn below parallel spins. Relaxing this order promised next to no gain, so its structure is the one to which the parallel start relaxed. The list leaves out further states, from +0.1 up.", "In r²SCAN+rVV10, a gap as narrow as this crystal's is often half the real one, or less.", "By the formula's charges, its Sn has a partly filled s shell, so in the real crystal those ions may split into two valences, and have no moments. In our tests the lowest forms of BaBiO₃, SrBiO₃ and BiO₂ had two Bi sites and no moments."]}}